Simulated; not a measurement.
{"formula": "UFe4P12", "space_group": "Im-3", "property": "refractive index and optical absorption", "method": {"name": "r²SCAN by independent particles, moved to HSE06's gap, without excitons, local fields, phonons or spin–orbit coupling", "program": "dft", "known_error": "In our test on pyrite, in which so large a shift was set by d levels, this method put the edge of absorption over 1 eV too high."}, "notes": ["Spin–orbit coupling, which is left out, splits a partly filled f shell, and may change the gap and this spectrum markedly.", "The onsets share the error of HSE06's gap. We have no test on such magnets, and in our tests on four magnetic dioxides of actinides HSE06 missed the measured gap by 0.3 eV on average.", "The remaining notes are on the crystal's structure and ground state.", "A partly filled 5f shell has several states in r²SCAN, and a calculation can end in one that is up to 0.1 eV per atom above the lowest, with another gap and another ranking of the magnetic orders.", "The ground state's moments on uranium are the spins alone, without the orbital moments that spin–orbit coupling brings. The real moments on uranium, and their order, may be quite different, or they may vanish.", "r²SCAN can choose the wrong magnetic order, or give one to a crystal that really has none."], "caution": "Some of these results are doubtful; see the notes after them.", "values": {"refractive_index_at_long_wavelengths": 4.17, "electronic_permittivity": 17.4, "refractive_index_at_589_nm": 5.12, "abbe_number": null, "onset_of_direct_absorption_at_1_per_μm_eV": 1.49, "onset_above_band_gap_eV": 0.41, "onset_of_direct_absorption_at_10_per_μm_eV": 2.08, "direct_absorption_at_589_nm_per_μm": 11, "efficiency_of_an_ideal_solar_cell_0.5_μm_thick_by_direct_absorption_percent": 22.6}, "measured": ["The measured electronic permittivity is 17, at room temperature, by infrared reflectance, on a single crystal (Dordevic et al., arXiv:cond-mat/9906056, 1999).", "Measured: electronic permittivity 17 (filled skutterudite, cubic, single crystal, infrared reflectance with Kramers-Kronig analysis)."], "structure": {"cell": {"a": 7.746}, "sites": [["U", "2a", 0, 0, 0], ["Fe", "8c", 0.25, 0.25, 0.25], ["P", "24g", 0, 0.1511, 0.35]], "relaxed_in": "r²SCAN", "starting_structure": "a calculated one from the Materials Project"}, "ground_state": {"method": "r²SCAN", "program": "dft", "energy_above_hull_meV_per_atom": 0, "magnetic_order": "ferromagnetic", "kind_of_order_is_decided_in_this_method": false}, "notes_on_the_results": {"notes": ["The shift to HSE06's gap, of 0.81 eV, is probably set by d or f levels. It would then be false for the other transitions, and this spectrum far from the real one.", "Every transition is moved up by 0.81 eV, which makes the least direct gap 1.27 eV, as in HSE06. The band gap in HSE06 is 1.08 eV, and without a phonon or the flip of a spin nothing is absorbed between the two.", "The transition across r²SCAN's least direct gap, at Γ, is weak: its Kane energy 2|p|²/m is 0.06 eV, as a mean over polarisations. The first transition at that point whose mean Kane energy is 1 eV or more lies 1.90 eV higher.", "Some polarisation reaches 1 per μm at 1.30 eV, and at 1.52 eV all of them do, a spread of 0.21 eV. In between, the strongest absorption falls back to 1.0 per μm, at 1.40 eV.", "Up to 8 eV, the mean ε₂, smoothed, has a peak of 25 at 5.1 eV.", "Light of 589 nm lies above the direct gap, so the index there is the real part of a complex one, which we haven't tested and which can change fast with the wavelength. The mean index rises by 0.2190 from 656 to 486 nm, for an Abbe number of 18.9, which doesn't count, since the crystal absorbs at or near those wavelengths.", "Sunlight (AM1.5G) offers 44.6 mA/cm² above the band gap of 1.08 eV, of which a film 500 nm thick on a mirror, with no reflection at its front, absorbs 31.6 by direct transitions. With only the radiative loss of a perfect absorber with that gap, a film's efficiency would be 22.6%. That is as uncertain as the absorption near the edge.", "The shift exceeds the gap that it corrects, so the strength of the absorption near the edge is uncertain. Where that absorption is strong, the index is uncertain too, even at long wavelengths. In a magnet one shift for all transitions is crude, and those within an ion's own shell, which colour many such crystals, are missing. Its magnetic order, with its orbitals, has less symmetry than the given structure, and so adds to any difference between polarisations. Domains, or warmth, would average that part out. With uranium, spin–orbit coupling could lower the edge by anything from almost nothing to about 1.2 eV, depending on which states form it. If p, d or f levels of uranium form a band edge, spin–orbit coupling mixes them, which can brighten a weak or forbidden transition, though not one that parity forbids, and can shrink the spread between polarisations. r²SCAN misplaces the f levels of uranium, so the transitions from or to them are unreliable.", "The order of its spins splits polarisations that the given structure makes alike, so the spread of the onsets is unsure, and the birefringence may owe something to that order.", "If this gap lies between the filled and the empty d levels of Fe, HSE06 may overstate it, since in pyrite it sets such levels over 1 eV farther apart than GW does (Zhang and Jiang, 2021, Front. Chem. 9, 747972). The onsets would then be too high, and the index too low.", "The remaining notes are on the crystal's structure and ground state.", "In r²SCAN, a gap as narrow as this crystal's is often half the real one, or less."]}, "run_times": {"this_property": ["HSE06 single point with band energies, 2 runs (17 atoms, 3×3×3 k-mesh, bands at 7 k-points, spin-polarised): 4.0 to 6.5 min each on 16 vCPUs (AMD EPYC).", "PBEsol+U single point, 2 runs (17 atoms, 16 k-points, spin-polarised): 14 to 17 s each on 4 vCPUs (AMD EPYC).", "PBEsol+U search for the lowest filling of the orbitals (17 atoms, 16 k-points, spin-polarised, light settings): 71 s on 4 vCPUs (AMD EPYC).", "r²SCAN single point with independent-particle optics, 2 runs (17 atoms, 180 k-points, spin-polarised): 58 s (1 k-point for the optics, 52 empty bands) and 9.8 min (83 empty bands) on 16 vCPUs (AMD EPYC).", "Together these used 5.8 vCPU-hours."]}}